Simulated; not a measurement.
{"conductor": "Ru (hcp)", "boundary": "Σ31 (51-60)[0001] symmetric tilt boundary", "disorientation_deg": 17.9, "series": ["The resistance of grain boundaries in Ru (hcp): symmetric tilt about [0001]", "The resistance of the Σ31 (51-60)[0001] symmetric tilt boundary in hcp conductors"], "method": "Landauer transmission at zero bias between two semi-infinite perfect crystals, from plane-wave PAW DFT in our DFT code, in r²SCAN, PBEsol and LAK (the meta-GGA of Lebeda, Aschebrock and Kümmel), all on one structure. The junction's potential comes from a slab of 260 atoms, with about 15 Å or more of each crystal, k-points that span 38 Å or more, a Gaussian smearing of 0.1 eV and no search for lower electronic states. Each crystal's potential comes from a bulk run of its own. The plane waves fade out smoothly around 450 eV in r²SCAN, 360 eV in PBEsol and 570 eV in LAK. The conductance per area, G, is averaged over the electrons' energies at 300 K, with the atoms at rest, and is summed over 235 inequivalent k-points in r²SCAN, which the program refined. With G₁ and G₂ the perfect crystals' ballistic conductances, the specific resistance is 1/G − (1/G₁ + 1/G₂)/2, a formula that takes the arriving electrons' directions to be randomised. 1 fΩ m² is 10⁻¹⁵ Ω m². In r²SCAN, PBEsol and LAK we left out the program's second self-consistent run, at 300 K and on refined k-points.", "structure_found_by": "The clean boundary is flat, ordered and at 0 K. 6,474 trials on interatomic potentials, ranked by the learned potential PET-MAD, proposed its forms. r²SCAN relaxed the best in a periodic bicrystal, whose boundaries are about 13 Å apart, and this is the lowest that ended soundly, or the simplest that ties with it. It was then set between two perfect crystals at r²SCAN's lattice, which were held at the offset of that bicrystal's grains, and r²SCAN relaxed the 25 Å between them again, in a slab with about 7 Å or more of each.", "tests": "On 15 ordered grain boundaries in 11 conductors, 25 Å of each crystal in the slab changed the resistance by at most 0.5%. Relaxing a region about 10 Å thicker around each of those boundaries changed its resistance by at most 2%. As a second code, SIESTA with TBtrans repeated 200 of our smaller ordered boundaries in PBEsol, on the same structures and by the same formula. Of those, 95 had a guest, and 183 were drawn at random. It gave no result on 2 more. Our DFT code's whole resistance differed from SIESTA's by a median 1.3%, and by at most 20%.", "lab_check": "This method missed its lab check. As a share of what measured polycrystals show for each boundary crossed, which is itself uncertain by up to twofold, the median resistance of clean coincidence boundaries was about 90% in Al, 20% in Cu and 20% in Ni. Against less certain measurements it was about 50% in Au and 80% in Mo. Aluminium's coherent twin resisted 9 times as much as in its one measurement, in each of two programs. Earlier studies by this method missed too, as real boundaries in bulk metals resisted more than the calculated ones.", "doubts": ["Some of these results are doubtful; see the notes after them."], "results": {"r²SCAN": {"specific_resistance_fOhm_m2": 0.682, "conductance_per_fOhm_m2": 0.7267, "perfect_crystal's_ballistic_conductance_per_fOhm_m2": 1.44, "percent_of_channels_reflected": 49.5, "program's_estimate_of_the_k_sum's_error_in_the_conductance_percent": 0.8}, "PBEsol": {"specific_resistance_fOhm_m2": 0.686, "conductance_per_fOhm_m2": 0.7222, "perfect_crystal's_ballistic_conductance_per_fOhm_m2": 1.43, "percent_of_channels_reflected": 49.6, "program's_estimate_of_the_k_sum's_error_in_the_conductance_percent": 0.8}, "LAK": {"specific_resistance_fOhm_m2": 0.685, "conductance_per_fOhm_m2": 0.7256, "perfect_crystal's_ballistic_conductance_per_fOhm_m2": 1.44, "percent_of_channels_reflected": 49.7, "program's_estimate_of_the_k_sum's_error_in_the_conductance_percent": 0.8}}, "range_across_methods_as_percent_of_their_mean": 0.7, "resistivity_that_one_such_boundary_across_a_line_every_10_nm_would_add_uOhm_cm": {"r²SCAN": 6.82, "PBEsol": 6.86, "LAK": 6.85}, "copper_calculated_likewise": {"boundary": "Σ5 (210)[001] symmetric tilt boundary", "specific_resistance_fOhm_m2": {"r²SCAN": 0.142, "PBEsol": 0.14, "LAK": 0.146}, "this_boundary's_over_that": {"r²SCAN": 4.8, "PBEsol": 4.9, "LAK": 4.7}}, "the_boundary": {"about": "In r²SCAN, for the clean boundary in the periodic bicrystal. A bond joins atoms within 3.24 Å. An atom is disturbed if its neighbours lie, as a root mean square, over a tenth of the shortest bond from their places in either grain.", "lattice_constants_A": [2.704, 2.704, 4.262], "energy_J_m2": 1.982, "excess_volume_A3_per_A2": 0.29, "repeat's_area_A2": 64.2, "the_boundary's_plane_is": "a glide plane", "disturbed_atoms_per_nm2": 34.3, "net_bonds_missing_per_nm2": 12.5, "shortest_distances_A": {"bicrystal": {"Ru–Ru": 2.38}, "bulk": {"Ru–Ru": 2.64}}}, "its_electrons": {"method": "r²SCAN", "percent_reflected_at_0.15_eV_below_the_Fermi_level_at_it_and_0.15_eV_above": [49, 49, 50], "least_and_most_Bader_charge_e": {"between_the_crystals": {"Ru": [-0.02, 0.01]}, "in_the_lower_crystal": {"Ru": 0.0}}}, "structure": {"repeat_in_the_plane_A": [[4.2623, 0.0, 0.0], [0.0, 15.0558, 0.0]], "lower_crystal": {"fills_the_heights_below_A": 0.356, "vectors_A": [[4.2623, 0.0, 0.0], [0.0, 15.0558, 0.0], [0.0, -2.6712, 0.4206]], "atoms_A": [["Ru", 0.0, 13.235, 5.753], ["Ru", 2.131, 14.692, 6.314]]}, "atoms_between_A": [["Ru", 2.131, 6.922, 0.416], ["Ru", 0.0, 0.12, 0.715], ["Ru", 2.131, 4.246, 0.844], ["Ru", 0.0, 12.514, 1.131], ["Ru", 2.131, 1.577, 1.269], ["Ru", 0.0, 9.839, 1.544], ["Ru", 2.131, 13.968, 1.702], ["Ru", 0.0, 7.158, 1.957], ["Ru", 2.131, 11.296, 2.102], ["Ru", 0.0, 4.476, 2.387], ["Ru", 2.131, 8.621, 2.518], ["Ru", 0.0, 1.809, 2.816], ["Ru", 2.131, 5.94, 2.932], ["Ru", 0.0, 14.211, 3.241], ["Ru", 2.131, 3.26, 3.378], ["Ru", 0.0, 11.547, 3.639], ["Ru", 2.131, 0.606, 3.811], ["Ru", 0.0, 8.87, 4.045], ["Ru", 2.131, 13.004, 4.224], ["Ru", 0.0, 6.188, 4.461], ["Ru", 2.131, 10.329, 4.608], ["Ru", 0.0, 3.502, 4.916], ["Ru", 2.131, 7.653, 5.017], ["Ru", 0.0, 0.846, 5.366], ["Ru", 2.131, 4.961, 5.433], ["Ru", 0.0, 13.256, 5.777], ["Ru", 2.131, 2.299, 5.931], ["Ru", 0.0, 10.575, 6.151], ["Ru", 2.131, 14.699, 6.367], ["Ru", 0.0, 7.883, 6.556], ["Ru", 2.131, 12.035, 6.719], ["Ru", 0.0, 5.207, 6.962], ["Ru", 2.131, 9.354, 7.124], ["Ru", 2.131, 6.651, 7.499], ["Ru", 0.0, 2.548, 7.499], ["Ru", 2.131, 4.042, 7.988], ["Ru", 0.0, 14.94, 7.936], ["Ru", 0.0, 12.271, 8.269], ["Ru", 2.131, 1.326, 8.537], ["Ru", 0.0, 9.593, 8.633], ["Ru", 0.0, 6.88, 9.012], ["Ru", 2.131, 13.712, 8.911], ["Ru", 2.131, 11.052, 9.208], ["Ru", 2.131, 8.33, 9.524], ["Ru", 0.0, 4.285, 9.489], ["Ru", 2.131, 5.758, 10.11], ["Ru", 0.0, 1.562, 10.118], ["Ru", 2.131, 3.124, 10.452], ["Ru", 0.0, 13.918, 10.501], ["Ru", 0.0, 11.287, 10.742], ["Ru", 0.0, 8.482, 11.055], ["Ru", 2.131, 0.281, 11.067], ["Ru", 2.131, 12.666, 11.509], ["Ru", 2.131, 9.981, 11.539], ["Ru", 0.0, 6.243, 11.844], ["Ru", 0.0, 3.634, 11.981], ["Ru", 2.131, 5.114, 12.736], ["Ru", 0.0, 0.428, 12.693], ["Ru", 2.131, 2.323, 12.792], ["Ru", 0.0, 9.851, 13.026], ["Ru", 2.131, 7.955, 13.125], ["Ru", 0.0, 12.642, 13.082], ["Ru", 2.131, 11.162, 13.837], ["Ru", 2.131, 13.771, 13.974], ["Ru", 0.0, 2.453, 14.279], ["Ru", 0.0, 5.139, 14.309], ["Ru", 0.0, 7.809, 14.751], ["Ru", 2.131, 0.954, 14.762], ["Ru", 2.131, 3.759, 15.076], ["Ru", 2.131, 6.391, 15.317], ["Ru", 0.0, 10.652, 15.365], ["Ru", 2.131, 9.089, 15.699], ["Ru", 0.0, 13.286, 15.708], ["Ru", 2.131, 11.813, 16.328], ["Ru", 0.0, 0.802, 16.294], ["Ru", 0.0, 3.524, 16.61], ["Ru", 2.131, 14.408, 16.805], ["Ru", 0.0, 6.184, 16.907], ["Ru", 2.131, 2.065, 17.184], ["Ru", 0.0, 8.854, 17.281], ["Ru", 2.131, 4.743, 17.549], ["Ru", 2.131, 7.412, 17.882], ["Ru", 0.0, 11.57, 17.83], ["Ru", 2.131, 10.076, 18.318], ["Ru", 0.0, 14.179, 18.319], ["Ru", 0.0, 1.826, 18.693], ["Ru", 2.131, 12.735, 18.855], ["Ru", 0.0, 4.508, 19.099], ["Ru", 2.131, 0.356, 19.261], ["Ru", 0.0, 7.171, 19.451], ["Ru", 2.131, 3.047, 19.667], ["Ru", 0.0, 9.827, 19.886], ["Ru", 2.131, 5.728, 20.041], ["Ru", 0.0, 12.489, 20.384], ["Ru", 2.131, 8.374, 20.452], ["Ru", 0.0, 0.125, 20.801], ["Ru", 2.131, 11.03, 20.901], ["Ru", 0.0, 2.801, 21.21], ["Ru", 2.131, 13.716, 21.356], ["Ru", 0.0, 5.477, 21.594], ["Ru", 2.131, 1.342, 21.772], ["Ru", 0.0, 8.134, 22.007], ["Ru", 2.131, 4.019, 22.179], ["Ru", 0.0, 10.788, 22.439], ["Ru", 2.131, 6.683, 22.576], ["Ru", 0.0, 13.468, 22.885], ["Ru", 2.131, 9.337, 23.001], ["Ru", 0.0, 1.093, 23.3], ["Ru", 2.131, 12.004, 23.43], ["Ru", 0.0, 3.768, 23.716], ["Ru", 2.131, 14.686, 23.861], ["Ru", 0.0, 6.44, 24.116], ["Ru", 2.131, 2.311, 24.274], ["Ru", 0.0, 9.105, 24.548], ["Ru", 2.131, 4.986, 24.686], ["Ru", 0.0, 11.774, 24.974], ["Ru", 2.131, 7.648, 25.102], ["Ru", 0.0, 14.45, 25.402]], "upper_crystal": {"fills_the_heights_above_A": 25.462, "vectors_A": [[-4.2623, 0.0, 0.0], [0.0, -15.0558, 0.0], [0.0, 2.6712, 0.4206]], "atoms_A": [["Ru", 4.262, 1.821, 18.662], ["Ru", 2.131, 0.364, 19.223]]}}, "notes_on_the_results": {"doubts": ["Few or none of the search's random starts led straight to this form, so a lower one may well exist.", "In the transmission's longer slab r²SCAN leaves a force of 0.13 eV/Å on a relaxed atom."]}, "run_times": ["r²SCAN relaxation between two leads, in our DFT code (184 atoms): 980 s on 32 vCPUs (Intel Xeon).", "r²SCAN transmission in our DFT code (260 atoms): 2,511 s on 32 vCPUs (AMD EPYC).", "PBEsol transmission in our DFT code (260 atoms): 2,100 s on 32 vCPUs (AMD EPYC).", "LAK transmission in our DFT code (260 atoms): 3,497 s on 32 vCPUs (AMD EPYC)."]}